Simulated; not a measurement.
{"formula": "AgI3O8", "space_group": "Pnc2", "property": "point defect", "of": {"defect": "Li on Ag's site", "site": ["Ag", "2a", 0, 0, 0]}, "method": {"name": "r²SCAN supercell at one k-point, searched from several starting structures in PBEsol, corrected for its size, and set against HSE06's band edges", "program": "VASP 6.6.1, with our DFT code for the band edges and the permittivity, and pydefect 0.10.1 for the correction"}, "notes": ["The remaining notes are on the crystal's structure and ground state.", "r²SCAN puts Cu's and Ag's filled d levels too high, so such a compound's gap is typically 0.8 to 1.5 eV too narrow, and can close.", "With spin–orbit coupling a gap in r²SCAN is usually too narrow, so it needn't be nearer the real one than the gap without."], "caution": "Some of these results are doubtful; see the notes after them.", "structure": {"cell": {"a": 8.19, "b": 8.168, "c": 11.74}, "sites": [["Ag", "2a", 0, 0, 0], ["Ag", "2b", 0.5, 0, 0.028], ["I", "2a", 0, 0, 0.5731], ["I", "2b", 0.5, 0, 0.4507], ["I", "4c", 0.2542, 0.2192, 0.8221], ["I", "4c", 0.2717, 0.7445, 0.705], ["O", "4c", 0.0526, 0.1655, 0.67], ["O", "4c", 0.079, 0.2454, 0.4124], ["O", "4c", 0.2348, 0.5689, 0.6152], ["O", "4c", 0.2336, 0.5903, 0.0877], ["O", "4c", 0.2755, 0.0031, 0.8461], ["O", "4c", 0.3331, 0.5445, 0.8531], ["O", "4c", 0.4188, 0.2387, 0.4379], ["O", "4c", 0.4876, 0.7382, 0.1822]], "relaxed_in": "r²SCAN", "starting_structure": "a measured one from the Crystallography Open Database"}, "values": {"host_band_gap_eV": 3.73, "stable_charges": [0, -2], "transition_levels": [{"charges": "0/-2", "above_valence_band_eV": 2.16, "below_conduction_band_eV": 1.57}], "formation_energy_with_fermi_level_at_valence_band_top_eV": {"0": 0.18, "-1": 3.01, "-2": 4.51}, "formation_energy_with_fermi_level_in_mid_gap_eV": 0.18, "growth_for_these_energies": {"chemical_potentials_from_elements_at_0_K_eV": {"Li": -4.21, "Ag": -0.8}, "in_equilibrium_with": ["solid AgIO₃ from the Materials Project", "solid LiIO₃ from the Materials Project"]}}, "ground_state": {"method": "r²SCAN", "program": "our DFT code", "energy_above_hull_meV_per_atom": 0, "magnetic_order": "none"}, "notes_on_the_results": {"notes": ["Charges from +2 to −2 were calculated, in a supercell of 96 atoms whose images lie 11.6 Å apart. There, at one mean-value k-point, away from Γ, VASP relaxed 19 defect structures with PBEsol, and then, with r²SCAN, the best at each charge that the defect held. A relaxation stops, often at its first step in the second functional, once it is predicted to gain under 4 meV more in the first or 8 meV in the second, and that gain is counted. One that runs out of steps may have up to 50 meV left. The size correction (after Kumagai and Oba) uses a static permittivity of 8 to 22 by axis. Of two sites it is on the one that is lowest at a charge of 0, by 0.08 eV in PBEsol. Its other charges were started only there, and on another site its levels may differ.", "Aligned by the mean electrostatic potential, HSE06's valence-band top lies 0.85 eV below r²SCAN's, and its conduction-band bottom 0.33 eV above r²SCAN's, whose gap is 2.55 eV with the supercell's settings. These values leave out spin–orbit coupling, which narrows the ground state's gap by 0.22 eV. Unless it is said below, a deep level stays put while those edges move, so its depth changes by that edge's shift.", "The level (0/−2) takes more than one electron at once (negative U), and there the charge −1 lies 0.66 eV higher.", "At a charge of 0, it has 4 O at 2.13 to 2.23 Å, where Ag had 6 O at 2.41 to 2.89 Å (of which 2 O are now 3.19 to 3.22 Å away). At a charge of −2, it has 4 O at 1.97 to 2.56 Å, where Ag had 6 O at 2.41 to 2.89 Å (of which 2 O are now 3.39 to 3.63 Å away), and lies 0.9 Å off the site, and one O atom has moved 1.3 Å off its site. At a charge of +1 the defect has the localised hole. 68% of its orbital is on one Ag, with 8% on one O nearby. The Ag's 5 bonds to O, of 2.47 to 2.61 Å, change by between −0.27 and +0.36 Å. The Ag moves 0.26 Å relative to those neighbours.", "By these energies the crystal can't form from I₂ and O₂ at 1000 K and 1 bar (−1.06 eV for I and −1.10 eV for O), so the growth that needs the least of those gases is taken, whether or not it is the best.", "The following capture's numbers are only for information, and aren't settled, since the energy of one of its two charges isn't. At a charge of +1 the defect can capture an electron from the conduction-band bottom, which frees 3.05 eV. The atoms then move, by 6.0 amu^½ Å in mass-weighted distance, and give 0.67 eV to phonons, so the emission peaks at 2.38 eV. Of that relaxation, 0.26 eV is the correction for the cell's size, mostly for the ions' polarisation beyond it. The motion and its forces are only those within the cell. By the forces that set off that motion, the phonons' mean energy is 46 meV, and so the Huang–Rhys factor is 15. That makes the band 0.41 eV wide at half its height in the cold, and 0.49 eV at 300 K. The two states' parabolas cross 2.1 eV up, which is the classical barrier to capture without light. Any error in HSE06's gap passes into these energies.", "A hole traps itself beside it by 0.68 eV, and in the perfect crystal by 0.65 eV, so the defect hardly binds it, and the energy and levels at a charge of +1 aren't counted.", "These numbers aren't settled, and are only for information. With the Fermi level at the valence-band top, the formation energy came out at 0.77 eV at a charge of +2 and −0.50 eV at +1. A localised carrier's energy is from an orbital of the distorted cell without it, and moves with its band edge from r²SCAN to HSE06. Counted from the valence-band top, the runs put the level (+1/0) at 0.68 eV.", "With the Fermi level less than 1.48 eV below the conduction-band bottom its energy is below zero, so it would form until it had pushed the Fermi level back.", "By this method, but for the move of the conduction-band bottom to HSE06's, the last electron at a charge of −2 is bound hardly more deeply, if at all, than one that traps itself in the perfect crystal, which gains 1.18 eV with its self-interaction avoided. So it may belong or pass to the host, and that charge may not be stable. An electron that might trap itself beside it wasn't sought. This Li has its usual valence at a charge of 0, so at −2 the last electrons may be trapped on the host's atoms beside it. Only the nearest neighbours are listed, so longer bonds may be left out. HSE06 often makes so wide a gap too narrow, by a few tenths of an eV or, in the widest, by over 2 eV, so levels may lie further from one edge or both than is given, and one just inside the true gap may be missed. The edges' error also passes into the formation energies of charged states, and of those with a shallow or localised carrier.", "The remaining notes are on the crystal's structure and ground state.", "The ground state's band edges weren't searched for again with spin–orbit coupling, so its gap with that may be too wide."], "on_the_method": {"known_error": "This sort of defect wasn't checked systematically, but donors' levels deeper than 0.1 eV were 0.4 eV from measured ones on average, and anion vacancies' 0.6 eV; formation energies were 0.5 eV off for Schottky and Frenkel pairs, nearly all in halides, and a like calculation of neutral oxygen vacancies was 0.8 eV off."}}, "run_times": {"this_property": ["Our DFT code, r²SCAN single point (48 atoms, 18 k-points): 40 s on 4 vCPUs (AMD EPYC).", "Our DFT code, HSE06 single point with band energies (48 atoms, 18 k-points, bands at 2 k-points): 9.1 min on 32 vCPUs (AMD EPYC).", "Our DFT code, r²SCAN single point with band energies (48 atoms, 24 k-points, bands at 4 k-points): 23 s on 16 vCPUs (AMD EPYC).", "Our DFT code, r²SCAN DFPT Γ-point phonons, permittivity and Born charges with their ground state (48 atoms, 24 k-points, further k-points of its own for the field's response): 8.5 min on 16 vCPUs (AMD EPYC).", "pydefect, finite-size charge corrections, 22 runs: 2 to 3 s each on 4 vCPUs, summing to 58 s.", "Its runs, timed or not, include those on the perfect crystal, and any on an element, but not those behind its hull of competing phases."]}}